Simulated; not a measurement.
{"formula": "Na3Si17", "space_group": "Fd-3m", "property": "relaxed structure and ground state", "method": {"name": "LAK", "program": "VASP 6.6.1", "in_general": "The crystal is relaxed with density functional theory in VASP, a plane-wave PAW code, using LAK, a meta-GGA functional, with spin. DFT starts from a learned potential's guess (PET-MAD or PET-OMat) where that lies near the starting structure, and from the starting structure too where the guess goes far. A few collinear magnetic orders are tried wherever a moment survives, and the relaxation keeps the starting symmetry unless such an order lowers it. All this is at 0 K, for perfectly ordered crystals, without zero-point energy, spin–orbit coupling, a Hubbard U or long-range dispersion forces. VASP gives the energies, forces and stresses, and our own optimiser moves the atoms and the cell, with the stress corrected for the finite cutoff."}, "structure": {"origin_choice": 2, "cell": {"a": 14.738}, "sites": [["Na", "8a", 0.125, 0.125, 0.125], ["Na", "16d", 0.5, 0.5, 0.5], ["Si", "8b", 0.375, 0.375, 0.375], ["Si", "32e", 0.2824, 0.2824, 0.2824], ["Si", "96g", 0.0674, 0.0674, 0.8709]], "relaxed_in": "LAK", "starting_structure": "a measured one from the Crystallography Open Database", "before_relaxation": {"space_group": "Fd-3m", "origin_choice": 2, "cell": {"a": 14.716}, "sites": [["Na", "8a", 0.125, 0.125, 0.125], ["Na", "16d", 0.5, 0.5, 0.5], ["Si", "8b", 0.375, 0.375, 0.375], ["Si", "32e", 0.282, 0.282, 0.282], ["Si", "96g", 0.0674, 0.0674, 0.8712]]}}, "values": {"volume_Å3_per_atom": 20.01, "density_g_per_cm3": 2.27, "formation_energy_eV_per_atom": 0.062, "band_gap_eV": 0.0, "magnetic_order": "none"}, "measured": ["Measured at an unlisted temperature: a = 14.716 Å (Stefanoski et al., Crystal Growth & Design, 2013; COD 4507227). The relaxed volume is 0.5% larger. In the measured cell, the relaxed fractional coordinates put every atom within 0.01 Å of its measured place."], "notes_on_the_results": {"notes": ["Relaxed Na₃Si₁₇: space group Fd-3m, 40 atoms in the primitive cell, 20.01 Å³ per atom, 2.27 g/cm³", "Neighbours: Na1 has 28 Si (12 at 3.93, 12 at 4.01 and 4 at 4.02 Å). Na2 has 20 Si (2 at 3.19, 6 at 3.28 and 12 at 3.38 Å). Si1 has 4 Si at 2.36 Å and 4 Na at 3.19 Å. Si2 has 4 Si (1 at 2.36 and 3 at 2.37 Å) and 3 Na at 3.28 Å. Si3 has 4 Si (3 at 2.37 and 1 at 2.40 Å) and 2 Na at 3.38 Å [2 more Na at 3.93 to 4.01 Å].", "Formation energy: 0.062 eV per atom, from bcc Na (space group Im-3m) and Si (space group Fd-3m).", "Magnetism: no moments survive from a start with parallel spins.", "Band gap (LAK): none, so it is a metal. Its Fermi level lies about 0.8 eV above a gap of about 1.3 eV, with 6 electrons between them for every 40 atoms. The density of states at the Fermi level, averaged over about 0.1 eV, is 0.30 per eV per atom."]}, "run_times": {"this_calculation": ["The learned potential PET-MAD, first guess at the structure, which DFT may not use (40 atoms): 10 s on 4 vCPUs (Intel Xeon).", "VASP, LAK single point (40 atoms, 2×2×2 k-mesh, spin-polarised, light settings): 15 min on 4 vCPUs (AMD EPYC).", "The learned potential PET-OMat, finite-difference Hessian to precondition DFT's relaxation, 2 runs (40 atoms): 11 to 12 s each on 4 vCPUs.", "VASP, LAK relaxation, 2 runs (40 atoms): 18 min (3×3×3 k-mesh, 4 steps) and 20 min (4×4×4 k-mesh, 3 steps) on 16 vCPUs.", "VASP, LAK single point with band energies (40 atoms, 4×4×4 k-mesh, bands at 22 k-points): 25 min on 16 vCPUs (AMD EPYC).", "Together these used 18 vCPU-hours."]}}